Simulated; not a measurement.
{"formula": "PtS2", "space_group": "P-3m1", "property": "point defect", "of": {"defect": "Eu on Pt's site"}, "method": {"name": "DD-RSH-CAM supercell at one k-point, with the atoms held where r²SCAN+rVV10 left them after a search in PBEsol, and corrected for its size", "program": "VASP 6.6.1, with our DFT code for the band gap and the permittivities, and pydefect 0.10.1 for the correction", "known_error": "Levels of a 4f shell weren't checked against measurement, but in r²SCAN Eu's lay 1.1 and 2.9 eV nearer the valence band, in two crystals, than an empirical model of spectra puts them."}, "notes": ["Charges from +1 to −3 were calculated, in a supercell of 54 atoms whose images lie 10.7 Å apart. There, at one mean-value k-point, away from Γ, VASP relaxed 16 defect structures with PBEsol, and then, with r²SCAN+rVV10, the best at each charge that the defect held. A relaxation stops, often at its first step in the second functional, once it is predicted to gain under 4 meV more in the first or 8 meV in the second, and that gain is counted. One that runs out of steps may have up to 50 meV left. The size correction (after Kumagai and Oba) uses a static permittivity of 9.8 to 19.3 by axis.", "Each charge's spin was set by Hund's rule. Only the nearest neighbours are listed, so longer bonds may be left out."], "caution": "Some of these results are doubtful; see the notes after them.", "values": {"host_band_gap_eV": 1.07, "further_charges_may_be_stable": true}, "structure": {"cell": {"a": 3.552, "c": 5.128}, "sites": [["Pt", "1a", 0, 0, 0], ["S", "2d", "1/3", "2/3", 0.2391]], "relaxed_in": "r²SCAN+rVV10", "starting_structure": "a calculated one from the Open Quantum Materials Database"}, "ground_state": {"method": "r²SCAN+rVV10", "program": "our DFT code", "energy_above_hull_meV_per_atom": 0, "magnetic_order": "none"}, "notes_on_the_results": {"notes": ["VASP then ran DD-RSH-CAM on three of the defect's structures and on the perfect cell, with the atoms held. Those are the states that were stable in r²SCAN or might become so, with any other spin that lay lowest in PBEsol but that neither of the two could hold, and the hybrid hasn't tested any other charge. The valence-band top is the perfect cell's highest level, moved by r²SCAN's step from its k-point to the true top, and the gap of 1.1 eV is DD-RSH-CAM's by our DFT code. These values leave out spin–orbit coupling, which widens the ground state's gap by 0.05 eV. DD-RSH-CAM's share of exact exchange falls from 100% at short range to 7% at long range, which is the inverse of the crystal's electronic permittivity, and is half way between at 0.4 Å. Where a band edge is made of d levels whose shell isn't full, DD-RSH-CAM's gap can be far too wide: by 1 to 3 eV in the monoxides from MnO to NiO (Liu et al., 2020, J. Phys.: Condens. Matter 32, 015502). In our tests it is 0.7 eV too wide in TiO₂, whose shell is empty, and in LiCoO₂, whose cobalt has no moment, it is 6.5 eV where HSE06 gives 4.2.", "As the Fermi level rises through the gap, the defect's charge goes from 0 to −1. (0/−1) isn't settled: at a charge of 0, a further hole may well be held like the one before it, but this method can't show by how much. It isn't known whether the defect can turn positive.", "Counting from the valence-band top, the study from r²SCAN+rVV10's energies, in HSE06's gap of 1.2 eV, has (0/−1) at 0.54 eV. That puts (0/−1) 0.68 eV below HSE06's conduction-band bottom.", "At a charge of −1, with six unpaired electrons and 98% of the atoms' spin on one Eu, it has 6 S at 2.70 Å, where Pt had 6 S at 2.39 Å.", "In DD-RSH-CAM some of the charge is in a band at a charge of 0 and −2, so those are left out.", "Where Eu has a partly filled d or f shell, its levels are less sure, since its structures and spins come from semilocal functionals, and a hybrid too can misplace such a shell. Spin–orbit coupling is left out, though it is strong in the f shell of Eu. This method has missed carriers that trap themselves on low-spin Co in its oxides, so it may miss one on Pt here, and a level near a band edge may in truth be deeper.", "These further numbers aren't settled. A state at a charge of 0 isn't counted, since some of the charge is in a band. If it is counted, then by DD-RSH-CAM's own states, at 0, −1 and −2, (0/−1) lies 0.19 eV above the valence-band top. The energy of so spread a hole depends on the cell. At its one k-point, the perfect crystal's highest filled level lies 0.16 eV below the valence-band top, and the hole gains up to 0.13 eV by exchange with itself.", "The remaining notes are on the crystal's structure and ground state.", "The crystal's relaxation began in space group C2/m with 3 atoms in the primitive cell, and ended within 0.03 Å of the higher symmetry of space group P-3m1.", "At its size, the gap in r²SCAN+rVV10 is typically 20 to 40% too narrow, by our tests, and can be under half the real one."]}, "run_times": {"this_property": ["Our DFT code, r²SCAN DFPT permittivity and Born charges with their ground state (3 atoms, 450 k-points, 1,323-point k-mesh for the density and further k-points of its own for the field's response): 23 s on 4 vCPUs (AMD EPYC).", "Our DFT code, RPA@r²SCAN dielectric matrix at one q-point with its ground state (3 atoms, 9 k-points, 503 empty bands, 150 eV screening cutoff): 5 s on 4 vCPUs (Intel Xeon).", "Our DFT code, DD-RSH-CAM single point, 2 runs (3 atoms, 288 k-points): 7 to 19 s each on 16 vCPUs.", "Our DFT code, DD-RSH-CAM's screened stand-in single point with band energies (3 atoms, 288 k-points, bands at 3 k-points): 14 s on 16 vCPUs (AMD EPYC).", "Our DFT code, r²SCAN single point, 2 runs (3 atoms): 4 s (240 k-points) and 8 s (864 k-points) on 4 vCPUs.", "Our DFT code, r²SCAN single point with band energies, 3 runs (3 atoms, 450 k-points): from 4 s (bands at 47 k-points) to 7 s (bands at 232 k-points) on 4 vCPUs, summing to 15 s.", "Our DFT code, HSE06 single point with band energies (3 atoms, 288 k-points, bands at 3 k-points): 12 s on 16 vCPUs (AMD EPYC).", "Our DFT code, HSE06 single point (3 atoms, 288 k-points): 9 s on 16 vCPUs (Intel Xeon).", "Our DFT code, r²SCAN single point with band energies (3 atoms, 384 k-points, bands at 4 k-points): 4 s on 4 vCPUs (Intel Xeon).", "Our DFT code, r²SCAN DFPT Γ-point phonons, permittivity and Born charges with their ground state (3 atoms, 450 k-points, 1,323-point k-mesh for the density and further k-points of its own for the field's response): 48 s on 4 vCPUs (Intel Xeon).", "pydefect, finite-size charge corrections, 18 runs: 2 to 3 s each on 4 vCPUs, summing to 38 s.", "Its runs, timed or not, include those on the perfect crystal, and the semilocal search for the defect's structures."]}}